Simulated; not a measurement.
{"formula": "Ag2ZnSnTe3S", "space_group": "Cm", "property": "plasma frequency and Fermi velocity", "method": {"name": "r²SCAN+rVV10", "program": "The DFT code and BoltzTraP2 26.3.1", "known_error": "In our tests on 28 metals, its plasma frequencies missed the measured ones by 13% in the median and were mostly too high, most of all in the magnets Fe and FeSn, at 1.7 and 2.6 times the measured."}, "notes": ["The remaining notes are on the crystal's structure and ground state.", "r²SCAN+rVV10 puts Cu's and Ag's filled d levels too high, so such a compound's gap is typically 0.6 to 1.1 eV too narrow, and can close."], "caution": "Some of these results are doubtful; see the notes after them.", "structure": {"cell": {"a": 8.418, "b": 8.656, "c": 7.628, "beta": 123.26}, "sites": [["Ag", "4b", 0, 0.2216, 0], ["Zn", "2a", 0.4659, 0, 0.4602], ["Sn", "2a", 0.9992, 0, 0.4731], ["Te", "2a", 0.6027, 0, 0.2151], ["Te", "4b", 0.1098, 0.262, 0.721], ["S", "2a", 0.1317, 0, 0.2521]], "relaxed_in": "r²SCAN+rVV10", "starting_structure": "a calculated one from the Open Quantum Materials Database"}, "values": {"plasma_frequency_eV": null, "rms_fermi_velocity_1e5_m_per_s": null, "resistivity_times_mean_free_path_1e-16_ohm_m2": null}, "ground_state": {"method": "r²SCAN+rVV10", "program": "dft", "energy_above_hull_meV_per_atom": 100, "magnetic_order": "none"}, "notes_on_the_results": {"notes": ["BoltzTraP2 interpolated the bands from 16104 irreducible k-points. The sums over the Fermi surface are at 300 K, without spin–orbit coupling. The plasma frequency is Drude's, unscreened. All electrons are taken to have one mean free path λ, which isn't calculated. Correlations that make electrons heavier are left out. The figures below failed a check, so they are only a guide, and aren't given as values.", "The plasma frequency is 0.20 eV at 7° from a, 0.13 along b and 0.12 at 7° from the normal to the ab plane, with a root mean square of 0.15. The root-mean-square velocity is 2.99 × 10⁵ m/s. On their own k-mesh, these sums have 0.003 states per eV and atom at the Fermi level.", "The resistivity times λ is 4200 × 10⁻¹⁶ Ω m² at 5° from a and 11000 across that direction, with a harmonic mean of 7300. A product of over 999 isn't given as a value, since it is only rough, and the k-mesh's noise can make it far too low.", "With under 0.02 states per eV and atom at the Fermi level the sums are unsure, since the k-meshes may miss or misjudge such small pockets of carriers. The valence and conduction bands overlap by next to nothing, if at all, so the number of carriers depends strongly on the temperature.", "A plasma frequency under 0.2 eV may be mostly the k-mesh's noise."]}, "run_times": {"this_property": ["r²SCAN+rVV10 single point with band energies, 22 runs (8 atoms, 180 k-points): from 16 s (bands at 106 k-points) to 2.6 min (bands at 1,789 k-points) on 16 vCPUs (AMD EPYC), summing to 26 min.", "BoltzTraP2, band interpolation and Boltzmann transport, 4 runs (8 atoms, 3 bands): from 2 s (106 irreducible k-points) to 15 s (1,919 irreducible k-points) on 4 vCPUs (AMD EPYC), summing to 22 s.", "BoltzTraP2, band interpolation and Boltzmann transport, 2 runs (8 atoms, 3 bands): 69 s (5,348 irreducible k-points) and 15 min (16,104 irreducible k-points) on 32 vCPUs.", "Together these used 16 vCPU-hours."]}}